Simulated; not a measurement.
{"formula": "KNpVCl6", "space_group": "P-31c", "property": "magnetic ground state among collinear orders", "method": {"name": "r²SCAN+U (U = 1 eV on Np and 1 eV on V)", "program": "dft", "known_error": "On oxides and halides with a U in our tests, it told rightly whether a magnet has a net moment or is an antiferromagnet in 158 of 184, missed measured ordered moments by 0.3 μB on average, and gave an order to 10 of 11 that really have none."}, "notes": ["The moments are spins alone, and a site's is that within a sphere whose radius is about 0.4 of its atom's shortest bond.", "The values with spin–orbit coupling rest on a further run, with no atom moved and the spins started along c. All the others leave it out. A small change in an actinide's spin doesn't show that the coupling matters little.", "The moments on neptunium are the spins alone, without the orbital moment, which opposes the spin and is usually as large or larger. The real moments on neptunium, and their order, may be quite different, or they may vanish.", "In our tests on five chlorides and bromides, the gap in r²SCAN with a U was up to 1.5 eV too narrow."], "caution": "Some of these results are doubtful; see the notes after them.", "structure": {"cell": {"a": 6.796, "c": 13.743}, "sites": [["K", "2b", 0, 0, 0], ["Np", "2c", "1/3", "2/3", 0.25], ["V", "2d", "2/3", "1/3", 0.25], ["Cl", "12i", 0.0272, 0.3768, 0.6409]], "relaxed_in": "r²SCAN+U (U = 1 eV on Np and 1 eV on V)", "starting_structure": "a calculated one from the Alexandria database"}, "values": {"magnetic_order": "ferromagnetic", "kind_of_order_is_decided_in_this_method": false, "net_moment_μB_per_formula_unit": 7.0, "magnetisation_T": 0.3, "site_moments_μB": {"Np": 3.71, "V": 2.51}, "with_spin_orbit": {"sizes_of_spin_moments_μB": {"Np": 3.58, "V": 2.51}, "net_spin_moment_μB_per_formula_unit": 6.87}, "without_it_on_the_same_k_points": {"sizes_of_spin_moments_μB": {"Np": 3.71, "V": 2.51}, "net_spin_moment_μB_per_formula_unit": 7.0}, "list_of_orders": [{"order": "parallel spins", "energy_meV_per_magnetic_atom": 0}, {"order": "spins opposed in none of the Np–V pairs at 3.92 Å and half at 6.87 Å", "energy_meV_per_magnetic_atom": 0.0}, {"order": "spins opposed in none of the Np–V pairs at 3.92 Å and all at 6.87 Å", "energy_meV_per_magnetic_atom": 0.0}, {"order": "spins opposed in 1/3 of the Np–V pairs at 3.92 Å and none at 6.87 Å", "energy_meV_per_magnetic_atom": 1.1}, {"order": "spins opposed in all of the Np–V pairs at 3.92 Å and none at 6.87 Å", "energy_meV_per_magnetic_atom": 3.0}, {"order": "Np opposed to V (spins opposed in all of the Np–V pairs at 3.92 Å and all at 6.87 Å)", "energy_meV_per_magnetic_atom": 3.0}]}, "ground_state": {"method": "r²SCAN+U", "program": "dft", "energy_above_hull_meV_per_atom": 49}, "notes_on_the_results": {"notes": ["By their coarse meshes of k-points, the list's energies can be several meV off.", "The magnetic order is undecided, since the lowest states are too close to rank with confidence. One of them has opposed spins and no net moment, and the values are for another.", "This is the lowest state found from 13 collinear starts. The list's distances and energies, per Np or V atom, are from rougher runs with fewer k-points, on the structure relaxed from parallel spins. In the rougher runs, an opposed order at +3.0 meV per Np or V atom has a gap in r²SCAN+U that is 0.08 eV wider than parallel spins'. The list leaves out further states, from +1.1 up.", "The electrons with a U may settle in several states, and this is the lowest that a search found in this cell. A run that starts from free atoms' orbitals, with high parallel spins, ends instead in another insulating state. That lies 5 meV per atom above the lowest state that a search of the orbitals finds, with both on a starting guess that a learned potential had relaxed and DFT hadn't."]}}